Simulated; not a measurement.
{"formula": "La3Mg2TaO9", "space_group": "P2_1/c", "property": "refractive index and optical absorption", "method": {"name": "r²SCAN by independent particles, moved to HSE06's gap, without excitons, local fields, phonons or spin–orbit coupling", "program": "dft", "known_error": "In our tests on 54 crystals with direct gaps over 1.2 eV, it missed the refractive index measured below the gap by 3% on average, while Abbe numbers were about a quarter too high, and absorption near the edge was often only half the measured."}, "notes": ["r²SCAN misplaces the f levels of La, so the transitions from or to them are unreliable.", "The onsets share the error of HSE06's gap. In our tests on 35 oxides of early transition metals to which it gave over 4 eV, HSE06's gap was always wider than the measured one, mostly an edge of absorption, by 1.0 eV on average.", "The remaining notes are on the crystal's structure and ground state.", "In a wide-gap oxide of Ti, V, Nb, Ta, Mo or W, the gap in r²SCAN is typically 0 to 15% below the measured edge of absorption, by our tests."], "values": {"refractive_index_at_long_wavelengths": 2.03, "electronic_permittivity": 4.12, "refractive_index_at_589_nm": 2.07, "refractive_index_at_589_nm_by_polarisation": {"at 17° from a": 2.06, "along b": 2.07, "at 42° from c": 2.08}, "birefringence_at_long_wavelengths": 0.018, "birefringence_at_589_nm": 0.019, "abbe_number": 40, "onset_of_direct_absorption_at_1_per_μm_eV": 5.6, "onset_above_band_gap_eV": 0.3, "onset_of_direct_absorption_at_10_per_μm_eV": 5.95, "direct_absorption_at_589_nm_per_μm": 0, "efficiency_of_an_ideal_solar_cell_0.5_μm_thick_by_direct_absorption_percent": 0.0}, "structure": {"cell": {"a": 7.974, "b": 5.685, "c": 18.591, "beta": 115.35}, "sites": [["La", "4e", 0.0808, 0.0324, 0.8404], ["La", "4e", 0.2338, 0.5467, 0.0034], ["La", "4e", 0.3909, 0.0415, 0.1551], ["Mg", "2a", 0, 0, 0], ["Mg", "2b", 0.5, 0, 0], ["Mg", "4e", 0.1692, 0.5048, 0.1698], ["Ta", "4e", 0.334, 0.5, 0.8325], ["O", "4e", 0.1139, 0.2031, 0.5717], ["O", "4e", 0.1194, 0.0216, 0.3606], ["O", "4e", 0.1359, 0.7048, 0.6002], ["O", "4e", 0.1957, 0.2034, 0.2384], ["O", "4e", 0.2178, 0.7175, 0.2677], ["O", "4e", 0.2288, 0.5309, 0.4757], ["O", "4e", 0.4416, 0.2155, 0.8993], ["O", "4e", 0.4567, 0.0177, 0.6982], ["O", "4e", 0.4763, 0.7008, 0.9261]], "relaxed_in": "r²SCAN", "starting_structure": "a calculated one from the Materials Project"}, "ground_state": {"method": "r²SCAN", "program": "dft", "energy_above_hull_meV_per_atom": 0, "magnetic_order": "none"}, "notes_on_the_results": {"notes": ["Every transition is moved up by 1.15 eV, which makes the least direct gap 5.35 eV, as in HSE06. The band gap in HSE06 is 5.30 eV, and without phonons nothing is absorbed between the two.", "The transition across r²SCAN's least direct gap, at Γ, is weak: its Kane energy 2|p|²/m is 0.02 eV, as a mean over polarisations. Several states lie at each end, and the Kane energy is summed over those at one end. The first transition at that point whose mean Kane energy is 1 eV or more lies 1.02 eV higher.", "The polarisations' onsets lie close together: their spread, from where one reaches 1 per μm to where all do, is 0.04 eV.", "Up to 12 eV, the mean ε₂, smoothed by 0.1 eV, has peaks of 5.5 at 7.2 eV and 5.7 at 10.9 eV."]}, "run_times": {"this_property": ["HSE06 single point with band energies (60 atoms, 8 k-points, bands at 5 k-points): 66 s on 32 vCPUs (Intel Xeon).", "r²SCAN single point with independent-particle optics (60 atoms, 24 k-points, 12-point k-mesh for the optics, 572 bands, k·p interpolation between the k-points): 95 s on 16 vCPUs (AMD EPYC).", "r²SCAN single point with independent-particle optics (60 atoms, 24 k-points, 1 k-point for the optics, 263 empty bands): 33 s on 16 vCPUs (AMD EPYC).", "Together these used 69 vCPU-minutes."]}}